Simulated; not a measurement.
{"formula": "Ba2P2TeO9", "space_group": "P-1", "property": "orbital make-up of the electronic states", "method": {"name": "r²SCAN, with Löwdin's projections of the states", "program": "our DFT code", "known_error": "In our tests on 61 crystals, our DFT code and VASP agreed within 0.05 eV on a centre and 1 point on a share nine times in ten, but another choice of orbitals often changes a share by 10 to 60% of itself, and typically moves a centre by 0.1 eV, or by 0.3 for an early metal's d and 0.7 for a metal's p."}, "notes": ["Our DFT code projects the states on free atoms' orbitals, made orthogonal by Löwdin's method, and our own script averages over energy, so counts and shares are approximate.", "A shell's centre is the mean energy of the middle 80% of its filled states, over all its element's atoms, and its marks are the means around their 10% and 90% points. Its count includes its share of the bonds, so a formally empty shell has one too.", "What a shell has below the lowest energy that is counted, as in the 2s bands of N, O and F, is left out, so its count can be short.", "Energies are from the valence-band top, and states are counted down to −12 eV, or −17 for Ba 5p and Te 5s. A shell may have gaps between its marks, so its centre is a mean and needn't be a level. Weight in a distant band can pull a mark far out, and the centre too.", "The shares of the highest filled and the lowest empty state are means over any states that are degenerate with them. Those within 0.3 eV can differ, since a flatter band nearby can outweigh that state.", "The rest of the states lies in shells that aren't named, such as most elements' outer s, or in no orbital, as between the atoms. Most metals' empty p shells aren't projected on, so their neighbours' counts and shares take in part of that weight.", "The empty d shell of Ba is projected on for the shares, and not for the counts.", "The d shell of Ba is wide enough to take in part of the neighbours' states, so its weight in the filled states can be too high.", "These states are calculated without spin–orbit coupling, which would split Ba 5p and Te 5p.", "The remaining notes are on the crystal's structure and ground state.", "The gap in r²SCAN is typically 20 to 30% too narrow, by our tests."], "structure": {"cell": {"a": 6.955, "b": 7.407, "c": 8.934, "alpha": 76.84, "beta": 80.1, "gamma": 75.66}, "sites": [["Ba", "2i", 0.1027, 0.3834, 0.2434], ["Ba", "2i", 0.3673, 0.8052, 0.4173], ["P", "2i", 0.1381, 0.1213, 0.6463], ["P", "2i", 0.3775, 0.5193, 0.8172], ["Te", "2i", 0.3525, 0.8883, 0.9555], ["O", "2i", 0.0366, 0.7083, 0.3494], ["O", "2i", 0.0687, 0.9352, 0.6745], ["O", "2i", 0.199, 0.5261, 0.94], ["O", "2i", 0.2767, 0.1104, 0.7763], ["O", "2i", 0.2799, 0.149, 0.4942], ["O", "2i", 0.3302, 0.5211, 0.6568], ["O", "2i", 0.3792, 0.0726, 0.0998], ["O", "2i", 0.4476, 0.6544, 0.1439], ["O", "2i", 0.4688, 0.6999, 0.8051]], "relaxed_in": "r²SCAN", "starting_structure": "a calculated one from the Materials Project"}, "values": {"filled_shells": {"Ba 5p": {"electrons_per_atom": 5.9, "centre_eV": -10.14, "lower_mark_eV": -10.3, "upper_mark_eV": -8.8}, "P 3p": {"electrons_per_atom": 1.1, "centre_eV": -4.71, "lower_mark_eV": -7.1, "upper_mark_eV": -2.6}, "Te 5s": {"electrons_per_atom": 1.5, "centre_eV": -8.49, "lower_mark_eV": -11.8, "upper_mark_eV": -0.7}, "Te 5p": {"electrons_per_atom": 1.9, "centre_eV": -4.79, "lower_mark_eV": -8.0, "upper_mark_eV": -0.8}, "O 2p": {"electrons_per_atom": 5.1, "centre_eV": -2.62, "lower_mark_eV": -6.3, "upper_mark_eV": -0.5}}, "shares_within_0.3_eV_of_the_valence_band_top_percent": {"O 2p": 92, "Te 5p": 2, "Te 5s": 2, "Ba 5d": 2, "the rest": 2}, "shares_within_0.3_eV_of_the_conduction_band_bottom_percent": {"Te 5p": 47, "O 2p": 21, "Te 5s": 7, "Ba 5d": 6, "P 3p": 2, "the rest": 17}, "shares_of_the_highest_filled_state_percent": {"O 2p": 94, "Te 5s": 2, "Te 5p": 1, "Ba 5d": 1, "the rest": 2}, "shares_of_the_lowest_empty_state_percent": {"Te 5p": 46, "O 2p": 20, "Te 5s": 8, "Ba 5d": 7, "P 3p": 3, "the rest": 15}}, "ground_state": {"method": "r²SCAN", "program": "our DFT code", "energy_above_hull_meV_per_atom": 0, "magnetic_order": "none"}, "notes_on_the_results": {"notes": ["The highest energy at which Ba 5p holds most of the states is −9.85 eV, with no empty range between that and the next filled states."]}, "run_times": {"this_property": ["Our DFT code, r²SCAN single point with density of states, 2 runs (28 atoms, 48 k-points, 504-point k-mesh for the density of states): 1.9 min each on 16 vCPUs (AMD EPYC).", "Of these, the runs added for the analysis of the shells (methods run: r²SCAN) used 30 vCPU-minutes.", "Of these, the runs added for the analysis of the band edges (methods run: r²SCAN) used 30 vCPU-minutes.", "A calculation may also rest on runs that weren't added for it."]}}